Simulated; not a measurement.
{"formula": "MgSnAsP", "space_group": "Cc", "property": "infrared spectrum", "method": {"name": "r²SCAN+rVV10, from the harmonic vibrations at Γ and the Born charges, with the response to a field in r²SCAN", "program": "dft", "known_error": "In our tests of r²SCAN on 200 measured infrared and Raman lines of 41 crystals, half of the frequencies were within 1.6% and nine in ten within 7%, soft ones worst, but no intensity was compared with a measurement."}, "notes": ["By symmetry, the optical modes are 10A′ + 11A″, seen in both Raman and infrared spectra.", "Only a few kinds of bond are examined in naming a mode's motion, so it may also stretch others.", "The lines are at their harmonic, transverse frequencies. Stability away from Γ wasn't calculated. Intensities are areas, averaged over directions and for a mole of the formula as it's written. A relative one has the largest as 100. Brackets give the direction of the field that is absorbed. Only the main shares of the kinetic energy are given.", "The values leave out spin–orbit coupling.", "The remaining notes are on the crystal's structure and ground state.", "The gap in r²SCAN+rVV10 is typically 20 to 30% too narrow, by our tests."], "values": {"infrared_active_lines": 21, "strongest_line_cm-1": 324, "its_intensity_km_per_mol": 304, "total_intensity_km_per_mol": 1314, "highest_polar_longitudinal_frequency_cm-1": 375, "lines": [{"frequency_cm-1": 74, "symmetry": "A′ (⊥ b)", "relative_intensity": 0, "raman_active": true, "kinetic_energy": "Sn 45%, As 36%"}, {"frequency_cm-1": 74, "symmetry": "A″ (∥ b)", "relative_intensity": 0, "raman_active": true, "kinetic_energy": "Sn 46%, As 35%"}, {"frequency_cm-1": 100, "symmetry": "A′ (⊥ b)", "relative_intensity": 2, "raman_active": true, "kinetic_energy": "Sn 44%, As 33%, Mg 15%"}, {"frequency_cm-1": 106, "symmetry": "A″ (∥ b)", "relative_intensity": 1, "raman_active": true, "kinetic_energy": "As 44%, Sn 32%, Mg 15%"}, {"frequency_cm-1": 107, "symmetry": "A″ (∥ b)", "relative_intensity": 0, "raman_active": true, "kinetic_energy": "Sn 56%, Mg 17%, As 16%"}, {"frequency_cm-1": 117, "symmetry": "A′ (⊥ b)", "relative_intensity": 3, "raman_active": true, "kinetic_energy": "P 38%, Mg 38%, Sn 16%"}, {"frequency_cm-1": 201, "symmetry": "A′ (⊥ b)", "relative_intensity": 2, "raman_active": true, "kinetic_energy": "As 57%, Sn 36%"}, {"frequency_cm-1": 210, "symmetry": "A″ (∥ b)", "relative_intensity": 0, "raman_active": true, "kinetic_energy": "Sn 53%, As 32%"}, {"frequency_cm-1": 212, "symmetry": "A″ (∥ b)", "relative_intensity": 7, "raman_active": true, "kinetic_energy": "As 72%"}, {"frequency_cm-1": 221, "symmetry": "A″ (∥ b)", "relative_intensity": 0, "raman_active": true, "kinetic_energy": "As 42%, P 34%, Mg 18%"}, {"frequency_cm-1": 229, "symmetry": "A′ (⊥ b)", "relative_intensity": 25, "raman_active": true, "kinetic_energy": "As 64%, Sn 34%"}, {"frequency_cm-1": 244, "symmetry": "A″ (∥ b)", "relative_intensity": 0, "raman_active": true, "kinetic_energy": "Mg 50%, Sn 31%, P 17%"}, {"frequency_cm-1": 245, "symmetry": "A′ (⊥ b)", "relative_intensity": 6, "raman_active": true, "kinetic_energy": "Mg 55%, P 25%"}, {"frequency_cm-1": 283, "symmetry": "A″ (∥ b)", "relative_intensity": 33, "raman_active": true, "kinetic_energy": "Mg 74%, As 21%"}, {"frequency_cm-1": 285, "symmetry": "A′ (⊥ b)", "relative_intensity": 28, "raman_active": true, "kinetic_energy": "Mg 72%, As 26%"}, {"frequency_cm-1": 322, "symmetry": "A″ (∥ b)", "relative_intensity": 39, "raman_active": true, "kinetic_energy": "P 88%", "motion": "stretches Sn–P"}, {"frequency_cm-1": 324, "symmetry": "A′ (⊥ b)", "relative_intensity": 100, "raman_active": true, "kinetic_energy": "P 62%, Mg 29%", "motion": "stretches Sn–P and Mg–P"}, {"frequency_cm-1": 325, "symmetry": "A″ (∥ b)", "relative_intensity": 23, "raman_active": true, "kinetic_energy": "Mg 49%, P 48%", "motion": "stretches Mg–P"}, {"frequency_cm-1": 330, "symmetry": "A′ (⊥ b)", "relative_intensity": 45, "raman_active": true, "kinetic_energy": "P 81%", "motion": "stretches Sn–P"}, {"frequency_cm-1": 353, "symmetry": "A′ (⊥ b)", "relative_intensity": 71, "raman_active": true, "kinetic_energy": "P 51%, Mg 48%", "motion": "stretches Mg–P"}, {"frequency_cm-1": 357, "symmetry": "A″ (∥ b)", "relative_intensity": 47, "raman_active": true, "kinetic_energy": "P 60%, Mg 37%", "motion": "stretches Mg–P"}]}, "structure": {"cell": {"a": 8.455, "b": 8.457, "c": 7.181, "beta": 125.78}, "sites": [["Mg", "4a", 0, 0.1332, 0], ["Sn", "4a", 0.0102, 0.3784, 0.5001], ["As", "4a", 0.131, 0.1234, 0.7495], ["P", "4a", 0.1301, 0.3782, 0.2507]], "relaxed_in": "r²SCAN+rVV10", "starting_structure": "a calculated one from the Open Quantum Materials Database"}, "ground_state": {"method": "r²SCAN+rVV10", "program": "dft", "energy_above_hull_meV_per_atom": 2, "magnetic_order": "none"}, "notes_on_the_results": {"notes": ["The Born charges, as means over directions and each element's atoms, are 1.87 for Mg, 2.56 for Sn, −2.03 for As and −2.40 for P."]}, "run_times": {"this_property": ["r²SCAN+rVV10 finite-difference Γ-point phonons with their ground state (8 atoms, 120 k-points): 2.0 min on 16 vCPUs (AMD EPYC).", "r²SCAN DFPT permittivity and Born charges with their ground state (8 atoms, 120 k-points, 420-point k-mesh for the density and further k-points of its own for the field's response): 99 s on 16 vCPUs (AMD EPYC).", "Together these used 58 vCPU-minutes."]}}